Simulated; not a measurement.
{"formula": "Sr2SnO4", "space_group": "P4_2/ncm", "property": "Raman spectrum", "method": {"name": "harmonic modes at Γ, from force constants, Born charges and Raman tensors by perturbation theory in r²SCAN, with Placzek's formula for a powder's areas at 532 nm and 300 K, off resonance", "program": "The DFT code, with our own scripts for the modes, their symmetries and their areas", "known_error": "In our tests on 40 insulators, half of 110 measured Raman lines were met within 1.4%, and nine in ten within 7%; the line of largest area was the one that is measured strongest in 8 of 10 crystals (whose spectra we took from memory), and no efficiency was set against a measured one."}, "notes": ["Strongest means of largest area. Widths aren't calculated, and a narrow line may stand taller.", "Only a few kinds of bond are examined in naming a mode's motion, so it may also stretch others.", "The values leave out spin–orbit coupling.", "The remaining notes are on the crystal's structure and ground state.", "The gap in r²SCAN is typically 20 to 30% too narrow, by our tests."], "values": {"lines_allowed_by_symmetry": 23, "strongest_line_cm-1": 573, "strongest_line_percent_of_area": 59, "strongest_line_efficiency_1e-9_per_cm_per_sr": 120, "total_efficiency_1e-9_per_cm_per_sr": 200, "lines": [{"frequency_cm-1": 56, "symmetry": "Eg", "area_percent_of_strongest": "<1", "kinetic_energy_and_motion": "O 72%, Sr 28%"}, {"frequency_cm-1": 81, "symmetry": "B1g", "area_percent_of_strongest": 21, "kinetic_energy_and_motion": "O 95%"}, {"frequency_cm-1": 102, "symmetry": "Eg", "area_percent_of_strongest": 1, "kinetic_energy_and_motion": "Sr 91%"}, {"frequency_cm-1": 118, "symmetry": "B1g", "area_percent_of_strongest": "<1", "kinetic_energy_and_motion": "Sr 94%"}, {"frequency_cm-1": 120, "symmetry": "A1g", "area_percent_of_strongest": 12, "kinetic_energy_and_motion": "Sr 90%"}, {"frequency_cm-1": 127, "symmetry": "Eg", "area_percent_of_strongest": 3, "kinetic_energy_and_motion": "Sr 81%, O 19%"}, {"frequency_cm-1": 131, "symmetry": "B2g", "area_percent_of_strongest": "<1", "kinetic_energy_and_motion": "Sr 79%, O 21%"}, {"frequency_cm-1": 147, "symmetry": "A1g", "area_percent_of_strongest": 4, "kinetic_energy_and_motion": "O 76%, Sr 24%"}, {"frequency_cm-1": 167, "symmetry": "Eg", "area_percent_of_strongest": 3, "kinetic_energy_and_motion": "Sr 98%"}, {"frequency_cm-1": 167, "symmetry": "B2g", "area_percent_of_strongest": "<1", "kinetic_energy_and_motion": "Sr 95%"}, {"frequency_cm-1": 201, "symmetry": "B2g", "area_percent_of_strongest": 1, "kinetic_energy_and_motion": "O 80%, Sr 20%"}, {"frequency_cm-1": 211, "symmetry": "A1g", "area_percent_of_strongest": 7, "kinetic_energy_and_motion": "Sr 85%"}, {"frequency_cm-1": 241, "symmetry": "Eg", "area_percent_of_strongest": "<1", "kinetic_energy_and_motion": "O 99%"}, {"frequency_cm-1": 263, "symmetry": "Eg", "area_percent_of_strongest": 7, "kinetic_energy_and_motion": "O 100%"}, {"frequency_cm-1": 346, "symmetry": "B1g", "area_percent_of_strongest": 3, "kinetic_energy_and_motion": "O 100%"}, {"frequency_cm-1": 358, "symmetry": "A1g", "area_percent_of_strongest": 3, "kinetic_energy_and_motion": "O 99%"}, {"frequency_cm-1": 373, "symmetry": "B2g", "area_percent_of_strongest": "<1", "kinetic_energy_and_motion": "O 98%"}, {"frequency_cm-1": 390, "symmetry": "Eg", "area_percent_of_strongest": 3, "kinetic_energy_and_motion": "O 100%"}, {"frequency_cm-1": 495, "symmetry": "Eg", "area_percent_of_strongest": 1, "kinetic_energy_and_motion": "O 99%; stretches Sn–O"}, {"frequency_cm-1": 554, "symmetry": "Eg", "area_percent_of_strongest": "<1", "kinetic_energy_and_motion": "O 100%; stretches Sn–O"}, {"frequency_cm-1": 573, "symmetry": "A1g", "area_percent_of_strongest": 100, "kinetic_energy_and_motion": "O 100%; stretches Sn–O"}, {"frequency_cm-1": 634, "symmetry": "B2g", "area_percent_of_strongest": "<1", "kinetic_energy_and_motion": "O 96%; stretches Sn–O"}, {"frequency_cm-1": 761, "symmetry": "Eg", "area_percent_of_strongest": "<1", "kinetic_energy_and_motion": "O 100%; stretches Sn–O"}], "optical_modes_by_where_symmetry_allows_them": {"Raman": "5A1g + 3B1g + 5B2g + 10Eg", "infrared": "7A2u + 12Eu", "neither Raman nor infrared": "3A1u + 3A2g + 8B1u + 3B2u"}, "mean_electronic_permittivity": 3.63}, "structure": {"origin_choice": 2, "cell": {"a": 5.773, "c": 12.502}, "sites": [["Sr", "8i", 0.0116, 0.0116, 0.1468], ["Sn", "4c", 0, 0, 0.5], ["O", "4a", 0.75, 0.25, 0], ["O", "4e", 0.25, 0.25, 0.4753], ["O", "8i", 0.0364, 0.0364, 0.6628]], "relaxed_in": "r²SCAN", "starting_structure": "a calculated one from the Materials Project"}, "ground_state": {"method": "r²SCAN", "program": "dft", "energy_above_hull_meV_per_atom": 0, "magnetic_order": "none"}, "notes_on_the_results": {"notes": ["In the vibration at 573 cm⁻¹, with the largest move of an atom taken as 0.1 Å, the first-order changes of length include 0.00 to +0.10 Å for Sn–O (2.04 to 2.06 Å long, and changing most at 2.06) and −0.10 to 0.00 Å for Sr–O (2.41 to 2.75 Å long, and changing most at 2.41).", "For the three strongest lines, the sites with at least 15% of the kinetic energy are: O3 (100%) in the A1g line at 573 cm⁻¹; O3 (54%) and O1 (41%) in the B1g line at 81 cm⁻¹; Sr (90%) in the A1g line at 120 cm⁻¹. An element's sites are numbered in the structure's order.", "A separate calculation of its harmonic spectrum, by frozen waves, found no imaginary mode at its own wavevectors.", "The remaining notes are on the crystal's structure and ground state.", "The crystal's relaxation began in space group Pccn with 28 atoms in the primitive cell, and ended within 0.03 Å of the higher symmetry of space group P4_2/ncm."]}, "run_times": {"this_property": ["r²SCAN DFPT Γ-point phonons, permittivity and Born charges with their ground state (28 atoms, 24 k-points, further k-points of its own for the field's response): 95 s on 16 vCPUs (AMD EPYC).", "r²SCAN DFPT Raman tensors and χ⁽²⁾ with their ground state (28 atoms, 18 k-points, 50-point k-mesh for the density and further k-points of its own for the field's response): 3.7 min on 16 vCPUs (AMD EPYC).", "Together these used 85 vCPU-minutes."]}}